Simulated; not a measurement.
{"formula": "K2CdF4", "space_group": "Pbam", "property": "refractive index and optical absorption", "method": {"name": "r²SCAN by independent particles, moved to HSE06's gap, without excitons, local fields, phonons or spin–orbit coupling", "program": "dft", "known_error": "In our tests on 54 crystals with direct gaps over 1.2 eV, it missed the refractive index measured below the gap by 3% on average, while Abbe numbers were about a quarter too high, and absorption near the edge was often only half the measured."}, "notes": ["The onsets rest on HSE06's gap, which is too narrow in such halides, and leave out excitons, which lower a real edge and so take back part of that error. In our tests on five, that gap lay from 1.5 eV under the measured edge of absorption to 0.3 above it.", "The remaining notes are on the crystal's structure and ground state.", "The gap of a halide in r²SCAN is typically 25 to 35% too narrow, by our tests."], "values": {"refractive_index_at_long_wavelengths": 1.45, "electronic_permittivity": 2.09, "refractive_index_at_589_nm": 1.45, "refractive_index_at_589_nm_by_polarisation": {"along a": 1.45, "along b": 1.45, "along c": 1.46}, "birefringence_at_long_wavelengths": 0.012, "birefringence_at_589_nm": 0.013, "abbe_number": 80, "onset_of_direct_absorption_at_1_per_μm_eV": 7.09, "onset_above_band_gap_eV": 0.88, "onset_of_direct_absorption_at_10_per_μm_eV": 7.5, "direct_absorption_at_589_nm_per_μm": 0, "efficiency_of_an_ideal_solar_cell_0.5_μm_thick_by_direct_absorption_percent": 0.0}, "structure": {"cell": {"a": 6.393, "b": 10.528, "c": 3.578}, "sites": [["K", "4g", 0.0674, 0.3196, 0], ["Cd", "2b", 0, 0, 0.5], ["F", "4g", 0.2125, 0.0484, 0], ["F", "4h", 0.1367, 0.8108, 0.5]], "relaxed_in": "r²SCAN", "starting_structure": "a guess, made by putting other elements into another crystal's structure, and relaxing or resizing it with learned potentials"}, "ground_state": {"method": "r²SCAN", "program": "dft", "energy_above_hull_meV_per_atom": 0, "magnetic_order": "none"}, "notes_on_the_results": {"notes": ["Every transition is moved up by 1.37 eV, which makes the least direct gap 6.37 eV, as in HSE06. The band gap in HSE06 is 6.21 eV, and without phonons nothing is absorbed between the two.", "The transition across r²SCAN's least direct gap, at Γ, is forbidden or nearly so: its Kane energy 2|p|²/m is under 0.01 eV. The first transition at that point whose mean Kane energy is 1 eV or more lies 0.77 eV higher.", "Direct absorption that is under 1 per μm, but can still matter in a thick piece, begins at the least direct gap of 6.37 eV.", "Some polarisation reaches 1 per μm at 6.92 eV, and at 7.13 eV all of them do, a spread of 0.21 eV. By axis, it is first reached at 7.13 eV along a, 7.12 eV along b and 6.92 eV along c.", "Up to 13 eV, the mean ε₂, smoothed by 0.1 eV, has peaks of 1.0 at 9.1 eV and 1.4 at 12.4 eV."]}, "run_times": {"this_property": ["HSE06 single point with band energies (14 atoms, 30 k-points, bands at 6 k-points): 18 s on 16 vCPUs (AMD EPYC).", "r²SCAN single point with independent-particle optics (14 atoms, 72 k-points, 115 bands, k·p interpolation between the k-points): 30 s on 4 vCPUs (Intel Xeon).", "r²SCAN single point with independent-particle optics (14 atoms, 72 k-points, 1 k-point for the optics, 30 empty bands): 12 s on 4 vCPUs (Intel Xeon).", "Together these used 7.6 vCPU-minutes."]}}